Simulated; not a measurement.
{"formula": "Ta2O3(TeO3)2", "space_group": "P2_1/c", "property": "point defect", "of": {"defect": "Cl on O's site", "site": ["O", "4e", 0.2845, 0.065, 0.9104]}, "method": {"name": "r²SCAN supercell at one k-point, searched from several starting structures in PBEsol, corrected for its size, and set against HSE06's band edges", "program": "VASP 6.6.1, with our DFT code for the band edges and the permittivity, and pydefect 0.10.1 for the correction"}, "notes": ["Only the nearest neighbours are listed, so longer bonds may be left out. In such a compound of Ta, HSE06's gap may be too wide as well as too narrow, and the levels' depths err with it. The edges' error also passes into the formation energies of charged states, and of those with a shallow or localised carrier.", "The remaining notes are on the crystal's structure and ground state.", "In a wide-gap oxide of Ti, V, Nb, Ta, Mo or W, the gap in r²SCAN is typically 0 to 15% below the measured edge of absorption, by our tests."], "caution": "Some of these results are doubtful; see the notes after them.", "structure": {"cell": {"a": 7.155, "b": 7.557, "c": 14.731, "beta": 102.78}, "sites": [["Ta", "4e", 0.0538, 0.2011, 0.9329], ["Ta", "4e", 0.3671, 0.0042, 0.5986], ["Te", "4e", 0.1292, 0.6367, 0.8162], ["Te", "4e", 0.461, 0.064, 0.8338], ["O", "2a", 0, 0, 0], ["O", "2d", 0.5, 0, 0.5], ["O", "4e", 0.0946, 0.5923, 0.6886], ["O", "4e", 0.1142, 0.0977, 0.3531], ["O", "4e", 0.1751, 0.6705, 0.0526], ["O", "4e", 0.2076, 0.196, 0.5439], ["O", "4e", 0.2771, 0.0487, 0.7202], ["O", "4e", 0.2845, 0.065, 0.9104], ["O", "4e", 0.3986, 0.657, 0.8327], ["O", "4e", 0.4803, 0.1914, 0.3284]], "relaxed_in": "r²SCAN", "starting_structure": "a measured one from the Crystallography Open Database"}, "values": {"host_band_gap_eV": 4.67, "stable_charges": [1, -1], "further_charges_may_be_stable": true, "transition_levels": [{"charges": "+1/-1", "above_valence_band_eV": 3.77, "below_conduction_band_eV": 0.9}], "formation_energy_with_fermi_level_at_valence_band_top_eV": {"+1": -1.96, "-1": 5.58}, "formation_energy_with_fermi_level_in_mid_gap_eV": 0.38, "growth_for_these_energies": {"favours_the_defect": "most", "chemical_potentials_from_elements_at_0_K_eV": {"Cl": -1.2, "O": -1.66}, "in_equilibrium_with": ["Cl₂ gas at 1000 K and 1 bar", "elemental Te", "solid Ta₆O₁₃(TeO₃)₂ (structure by analogy)"]}}, "ground_state": {"method": "r²SCAN", "program": "our DFT code", "energy_above_hull_meV_per_atom": 0, "magnetic_order": "none"}, "notes_on_the_results": {"notes": ["Charges from +1 to −1 were calculated, in a supercell of 104 atoms whose images lie 10.4 Å apart. There, at one mean-value k-point, away from Γ, VASP relaxed 13 defect structures with PBEsol, and then, with r²SCAN, the best at each charge that the defect held. A relaxation stops, often at its first step in the second functional, once it is predicted to gain under 4 meV more in the first or 8 meV in the second, and that gain is counted. One that runs out of steps may have up to 50 meV left. The size correction (after Kumagai and Oba) uses a static permittivity of 20 to 27 by axis. Of three sites it is on the one that is lowest at a charge of +1, by 0.69 and 1.35 eV in PBEsol. Its other charges were started only there, and on another site its levels may differ. Of the ten sites that O has, only three were calculated.", "Aligned by the mean electrostatic potential, HSE06's valence-band top lies 0.61 eV below r²SCAN's, and its conduction-band bottom 0.32 eV above r²SCAN's, whose gap is 3.74 eV with the supercell's settings. These values leave out spin–orbit coupling, which narrows the ground state's gap by 0.10 eV. Unless it is said below, a deep level stays put while those edges move, so its depth changes by that edge's shift.", "The level (+1/−1) takes more than one electron at once, but there the charge 0 lies 0.08 eV higher with its electron self-trapped (and its self-interaction taken out), so near that a negative U isn't shown.", "At a charge of +1, it has 1 Te at 2.57 Å, 1 Ta at 2.70 Å and 4 O at 2.89 to 3.13 Å, where O had 1 Te at 1.87 Å, 1 Ta at 2.03 Å and 4 O at 2.71 to 2.81 Å, and lies 0.6 Å off the site. At a charge of −1, it has 1 Ta at 2.58 Å, 1 Te at 2.86 Å and 3 O at 2.89 to 3.12 Å, where O had 1 Te at 1.87 Å, 1 Ta at 2.03 Å and 3 O at 2.71 to 2.81 Å, and lies 0.7 Å off the site, and one Te atom has moved 0.9 Å away from the defect's site.", "The following capture's numbers are only for information, and aren't settled, since one of its two states is never stable. At a charge of 0 the defect can capture a hole from the valence-band top, which frees 3.85 eV. The atoms then move, by 6.3 amu^½ Å in mass-weighted distance, and give 2.06 eV to phonons, so the emission peaks at 1.79 eV. Of that relaxation, 0.26 eV is the correction for the cell's size, mostly for the ions' polarisation beyond it. The motion and its forces are only those within the cell. By the forces that set off that motion, the phonons' mean energy is 41 meV, and so the Huang–Rhys factor is 51. That makes the band 0.68 eV wide at half its height in the cold, and 0.84 eV at 300 K. The two states' parabolas cross 0.39 eV up, which is the classical barrier to capture without light. Any error in HSE06's gap passes into these energies. This capture is at the level (+1/0), 3.85 eV above the valence-band top and 0.82 eV below the conduction-band bottom. That isn't among the levels above, since the state at a charge of 0 misses being stable by 0.08 eV where it comes nearest. In that state the electron traps itself. 51% of its orbital is on one Te, with 28% in all on three O nearby. The Te's 3 bonds to O, of 1.86 to 1.90 Å, lengthen by between 0.00 and 0.73 Å. The Te moves 0.36 Å relative to those neighbours. A bond forms between one O and one Te, which close from 2.85 to 2.13 Å.", "With the Fermi level at the valence-band top, the formation energy is 1.89 eV at a charge of 0. By these runs that charge is never stable.", "Cl₂ and O₂ are taken as no richer than at 1000 K and 1 bar, and all else is at 0 K. With the Fermi level less than 1.96 eV above the valence-band top its energy is below zero, so it would form until it had pushed the Fermi level back. The supercell's shape and volume were held, and the strain around this Cl reaches its images, so the formation energies may be too high or too low."], "on_the_method": {"known_error": "Twenty donors' levels were 0.15 eV from measured ones on average, but the seven deeper than 0.1 eV were 0.4 off and the worst 1.4; formation energies were 0.5 eV off for Schottky and Frenkel pairs, nearly all in halides, and a like calculation of neutral oxygen vacancies was 0.8 eV off."}}, "run_times": {"this_property": ["Our DFT code, r²SCAN single point (52 atoms, 18 k-points): 15 s on 16 vCPUs (Intel Xeon).", "Our DFT code, HSE06 single point with band energies (52 atoms, 8 k-points, bands at 2 k-points): 2.1 min on 32 vCPUs (AMD EPYC).", "Our DFT code, r²SCAN single point with band energies (52 atoms, 24 k-points, bands at 4 k-points): 11 s on 16 vCPUs (AMD EPYC).", "Our DFT code, r²SCAN DFPT Γ-point phonons, permittivity and Born charges with their ground state (52 atoms, 18 k-points, further k-points of its own for the field's response): 2.8 min on 16 vCPUs (AMD EPYC).", "pydefect, finite-size charge corrections, 16 runs: 1 to 3 s each on 4 vCPUs (AMD EPYC), summing to 26 s.", "Its runs, timed or not, include those on the perfect crystal, and any on an element, but not those behind its hull of competing phases."]}}